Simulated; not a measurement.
{"material": "amorphous SiO₂/largely crystalline HfO₂ with an oxide layer of 50% Gd and 50% Nb", "family": "dipole layers between amorphous silica and largely crystalline hafnia", "design": {"dopant": "Nb", "codopant": "Gd", "share": 50}, "added_cations_1e14_per_cm2": {"Gd": 3.63, "Nb": 3.63}, "method": "Learned potentials made this structure. NEP89 quenched the two films, and PET-MAD relaxed them, and then, with every mass set to 25 u, melted the middle of the stack at 5000 K, held it at 3200 K for 4.5 ps, cooled it to 1400 K in 9 ps and then to 100 K, and relaxed it. r²SCAN in VASP at 420 eV (PAW, Γ point, dipole correction) then relaxed it for up to 12 steps, towards 0.12 eV/Å. Atoms tagged 0 stayed where the potentials put them, and those tagged 2 moved as one body. A threshold shift is the vacuum step of a blank, which is the same stack with a layer of HfO₂, less this stack's. The learned potential is poor for open 4f shells, so it melted Y in place of Gd, and only the DFT relaxation tells the two apart. There Gd is trivalent, with its 4f electrons held in the core, so their levels are left out of the gap. Our DFT code has no PAW file of Eu, Gd or Yb with 4f in the core, so VASP calculated these cells. The undoped ones are our DFT code's.", "check_against_measurements": "This method missed its check: for six elements, differences between mean shifts were 0.32 V off, where 0.25 was allowed and predicting no change gives 0.44. That supports a large change's direction, and not its size. The other quantities are unchecked. Measured with Gd alone, in other stacks: about −0.35 V from a cap of unknown dose, though +0.11 V without the gate's silicon overlayer (Caraveo-Frescas et al., Applied Physics Letters, 2012). No measured shift was compared for Nb.", "limits": "There is no silicon channel, gate metal or fixed charge, and the layer was put at the interface by hand. The potentials have no explicit long-range electrostatics. PET-MAD's energies favour large dipoles more than r²SCAN's do, so it probably exaggerates differences between layers. The slab's free faces can set its gap. The melt's height is fixed by an assumed volume for each oxide, which the added thickness mostly repeats.", "note": "This is one small glass. Its step scatters from glass to glass by 0.6 to 1.2 V, depending on the layer, so only the mean of many is a prediction. A state's shares are of its weight inside VASP's PAW spheres, and another division would give other shares.", "zero_of_the_shifts": "The blank only adds HfO₂ to HfO₂, which should shift nothing, yet its vacuum step lies 0.26 ± 0.05 V from that of the stack with no layer, for an unknown cause. So the zero of these shifts is unsure by about that much, and those from the blank were mostly more negative than the measured ones. This layer's mean shift is negative from the blank and positive from the stack with no layer, so the calculation doesn't show which way it moves a threshold.", "threshold_shift_of_all_cells_V": {"mean": -0.213, "standard_error": 0.074, "cells": 127, "mean_from_the_stack_with_no_layer": 0.05}, "r2SCAN": {"vacuum_step_hafnia_less_silica_eV": -2.272, "slab_gap_eV": 2.367, "highest_filled_state_shares": {"O": 0.94, "Si": 0.01, "Hf": 0.0, "Nb": 0.0, "Gd": 0.05}, "lowest_empty_state_shares": {"O": 0.17, "Si": 0.0, "Hf": 0.07, "Nb": 0.74, "Gd": 0.01}, "threshold_shift_V": 1.356, "largest_force_left_eV_per_angstrom": 0.418, "dopants": {"Gd": {"effective_coordination_number": 6.0, "oxygen_bond_angstrom": 2.335, "share_of_its_oxygens_on_Si": 0.48, "share_of_its_oxygens_on_Hf": 0.62}, "Nb": {"effective_coordination_number": 4.7, "oxygen_bond_angstrom": 1.929, "share_of_its_oxygens_on_Si": 0.19, "share_of_its_oxygens_on_Hf": 0.71}}, "Si_O_Si_bridges": 41, "oxygens_on_one_Si": 14, "O_O_bonds": 0}, "structure_from_the_learned_potentials": {"cell_angstrom": [10.5, 10.5, 30.0], "elements": "O O O O O O O O O O Si O O Si O Si O Si Si Si O O Si O Si Si O O O O O O O O O Si Si Si Si O O O O Si Si Si Si O O O O O O Si O Si Si Si O Si Si O O O Si O O O O O O O O O Hf O O Hf O O O O Hf Hf O Hf Hf O O O O O O O Hf Hf Hf O O O Hf O O O O Hf O O O O O Hf Hf O O O O Hf O O O Hf Hf O O Hf Hf O O O Hf O Hf O O Hf Hf O Hf O Hf O O O Nb Gd O Nb O O O O O Gd O O O O Nb Nb O O O Gd O O Gd O", "tags": "111111010110011001101100110001111110100000001100101011010100010101000000212212122222111121121111122112211112221212222211212122112222211111212211111111111111111111111111", "positions_angstrom": [[1.046, 7.569, 16.03], [6.274, 8.812, 15.228], [9.792, 10.302, 11.105], [1.552, 0.54, 10.006], [9.96, 4.738, 11.08], [1.938, 4.88, 11.884], [4.453, 9.65, 6.929], [0.076, 3.915, 13.593], [8.537, 1.467, 6.48], [4.452, 4.544, 12.495], [3.378, 4.443, 11.273], [7.376, 3.233, 5.167], [0.946, 4.693, 7.169], [1.04, 3.575, 17.25], [5.694, 10.411, 10.638], [6.876, 3.673, 9.091], [5.668, 2.308, 6.692], [5.808, 9.116, 11.611], [1.824, 2.106, 10.405], [7.638, 4.477, 6.208], [7.526, 4.694, 10.138], [6.944, 2.119, 9.617], [7.037, 1.801, 5.952], [3.736, 7.984, 8.988], [0.519, 4.078, 12.086], [0.05, 10.357, 9.696], [4.227, 7.091, 6.581], [0.634, 2.072, 6.76], [2.06, 8.692, 7.062], [8.621, 6.956, 10.924], [2.944, 6.164, 14.894], [5.334, 7.697, 10.952], [4.897, 9.373, 12.937], [0.776, 2.526, 11.571], [8.788, 8.4, 15.642], [10.15, 5.696, 7.193], [8.408, 7.725, 12.344], [1.544, 3.213, 7.498], [5.978, 0.838, 9.339], [6.539, 0.26, 5.575], [0.088, 8.867, 8.895], [5.784, 6.479, 8.558], [7.687, 3.846, 7.706], [4.573, 2.698, 7.818], [5.038, 9.693, 14.509], [4.69, 6.889, 9.712], [0.469, 8.68, 7.313], [9.09, 5.178, 6.068], [3.832, 9.357, 15.498], [5.279, 3.87, 8.733], [5.742, 5.745, 14.893], [10.352, 9.984, 6.537], [3.249, 2.855, 10.849], [10.019, 10.073, 12.734], [9.738, 0.863, 8.667], [2.184, 6.451, 16.29], [5.798, 6.813, 6.95], [8.921, 5.56, 10.19], [4.536, 1.378, 8.774], [9.944, 0.983, 7.067], [3.575, 8.362, 7.399], [8.914, 0.399, 13.679], [6.461, 5.6, 6.121], [1.633, 5.008, 16.795], [6.073, 9.755, 6.792], [9.992, 3.662, 17.781], [9.519, 5.755, 8.686], [6.605, 8.215, 6.64], [3.15, 3.108, 7.157], [6.627, 10.364, 8.208], [1.504, 2.949, 9.086], [10.481, 7.232, 6.795], [4.659, 1.324, 23.015], [4.902, 7.615, 19.56], [1.157, 8.045, 24.405], [1.154, 9.299, 22.822], [3.405, 1.233, 17.252], [6.406, 5.46, 23.305], [6.294, 0.503, 17.335], [1.159, 6.573, 23.017], [6.405, 4.085, 24.775], [8.153, 9.301, 22.822], [9.906, 5.462, 23.305], [4.658, 2.793, 24.407], [6.411, 10.145, 21.083], [1.202, 3.893, 20.658], [4.976, 1.875, 16.356], [1.061, 2.385, 16.211], [8.156, 6.576, 23.015], [6.533, 2.529, 20.971], [2.902, 2.692, 20.828], [1.16, 4.047, 22.825], [9.763, 8.46, 12.855], [4.562, 10.244, 19.151], [3.077, 6.38, 19.476], [1.073, 9.318, 20.602], [3.011, 1.331, 19.203], [2.908, 1.646, 24.833], [2.906, 4.086, 24.783], [9.826, 10.295, 16.994], [8.219, 3.699, 20.654], [9.902, 1.647, 24.832], [2.908, 6.897, 24.833], [7.657, 7.61, 20.072], [9.876, 10.446, 21.202], [7.397, 6.894, 15.436], [4.658, 5.077, 19.143], [6.406, 9.337, 24.78], [8.157, 1.328, 23.006], [4.657, 6.575, 23.014], [2.908, 10.468, 21.158], [9.904, 0.211, 23.306], [4.765, 3.72, 20.715], [6.405, 6.894, 24.832], [9.906, 6.896, 24.831], [4.663, 9.3, 22.82], [4.654, 4.048, 22.824], [2.906, 0.211, 23.305], [4.077, 3.347, 15.196], [9.806, 5.177, 21.169], [1.156, 1.323, 23.022], [4.429, 9.132, 20.788], [4.658, 8.045, 24.405], [7.941, 2.416, 18.841], [2.907, 9.338, 24.774], [8.156, 2.795, 24.401], [6.442, 1.071, 19.355], [8.212, 10.301, 19.268], [8.157, 4.053, 22.819], [6.411, 1.644, 24.83], [8.156, 8.045, 24.406], [9.905, 4.088, 24.776], [6.409, 0.208, 23.304], [3.006, 5.198, 21.17], [1.712, 3.022, 18.678], [6.406, 6.222, 19.15], [9.814, 6.558, 19.584], [8.269, 5.151, 16.003], [1.156, 2.796, 24.409], [2.676, 7.98, 20.65], [2.907, 5.458, 23.31], [9.902, 9.338, 24.777], [6.324, 7.054, 17.327], [1.145, 5.61, 19.428], [8.098, 3.616, 16.983], [9.966, 1.392, 18.604], [4.854, 2.343, 19.151], [4.267, 4.933, 14.331], [6.25, 3.374, 16.919], [7.336, 8.926, 12.06], [8.62, 2.182, 15.921], [0.543, 8.246, 18.823], [3.86, 5.584, 10.215], [0.07, 1.919, 14.366], [8.1, 5.042, 19.074], [1.257, 0.287, 19.226], [0.872, 0.19, 13.307], [10.041, 2.72, 20.527], [10.169, 8.425, 16.997], [8.314, 9.232, 20.786], [9.918, 8.0, 21.011], [6.388, 5.162, 21.116], [5.589, 0.742, 14.76], [4.866, 8.76, 17.275], [7.847, 6.779, 13.511], [9.106, 7.08, 17.767], [7.884, 10.482, 15.553], [3.152, 7.047, 17.479]]}, "structure_after_r2SCAN": {"cell_angstrom": [10.5, 10.5, 30.0], "elements": "O O O O O O O O O O Si O O Si O Si O Si Si Si O O Si O Si Si O O O O O O O O O Si Si Si Si O O O O Si Si Si Si O O O O O O Si O Si Si Si O Si Si O O O Si O O O O O O O O O Hf O O Hf O O O O Hf Hf O Hf Hf O O O O O O O Hf Hf Hf O O O Hf O O O O Hf O O O O O Hf Hf O O O O Hf O O O Hf Hf O O Hf Hf O O O Hf O Hf O O Hf Hf O Hf O Hf O O O Nb Gd O Nb O O O O O Gd O O O O Nb Nb O O O Gd O O Gd O", "tags": "111111010110011001101100110001111110100000001100101011010100010101000000212212122222111121121111122112211112221212222211212122112222211111212211111111111111111111111111", "positions_angstrom": [[1.332, 7.266, 16.004], [6.441, 8.544, 15.179], [9.823, 10.282, 11.086], [1.572, 0.518, 9.966], [9.978, 4.684, 11.095], [1.98, 4.826, 11.857], [4.453, 9.65, 6.929], [0.169, 3.842, 13.611], [8.537, 1.467, 6.48], [4.555, 4.42, 12.396], [3.413, 4.405, 11.225], [7.376, 3.233, 5.167], [0.946, 4.693, 7.169], [1.329, 3.372, 17.263], [5.749, 10.401, 10.648], [6.876, 3.673, 9.091], [5.668, 2.308, 6.692], [5.88, 9.086, 11.589], [1.851, 2.076, 10.377], [7.638, 4.477, 6.208], [7.542, 4.683, 10.142], [6.942, 2.12, 9.619], [7.037, 1.801, 5.952], [3.736, 7.984, 8.988], [0.56, 4.033, 12.087], [0.064, 10.351, 9.672], [4.227, 7.091, 6.581], [0.634, 2.072, 6.76], [2.06, 8.692, 7.062], [8.688, 6.942, 10.878], [3.294, 5.96, 14.889], [5.394, 7.686, 10.921], [4.988, 9.292, 12.935], [0.828, 2.476, 11.578], [8.969, 8.125, 15.661], [10.15, 5.696, 7.193], [8.493, 7.685, 12.3], [1.544, 3.213, 7.498], [5.978, 0.838, 9.339], [6.539, 0.26, 5.575], [0.088, 8.867, 8.895], [5.784, 6.479, 8.558], [7.687, 3.846, 7.706], [4.573, 2.698, 7.818], [5.221, 9.5, 14.51], [4.696, 6.891, 9.704], [0.469, 8.68, 7.313], [9.09, 5.178, 6.068], [4.035, 9.174, 15.526], [5.279, 3.87, 8.733], [6.067, 5.369, 14.829], [10.352, 9.984, 6.537], [3.281, 2.816, 10.798], [10.146, 10.003, 12.676], [9.738, 0.863, 8.667], [2.51, 6.206, 16.279], [5.798, 6.813, 6.95], [8.952, 5.521, 10.187], [4.536, 1.378, 8.774], [9.944, 0.983, 7.067], [3.575, 8.362, 7.399], [9.09, 0.316, 13.682], [6.461, 5.6, 6.121], [2.022, 4.735, 16.768], [6.073, 9.755, 6.792], [10.303, 3.576, 17.794], [9.519, 5.755, 8.686], [6.605, 8.215, 6.64], [3.15, 3.108, 7.157], [6.627, 10.364, 8.208], [1.504, 2.949, 9.086], [10.481, 7.232, 6.795], [4.954, 0.992, 22.974], [5.226, 7.322, 19.595], [1.452, 7.713, 24.364], [1.449, 8.967, 22.781], [3.669, 1.051, 17.252], [6.7, 5.128, 23.264], [6.54, 0.272, 17.344], [1.454, 6.241, 22.976], [6.7, 3.754, 24.734], [8.448, 8.969, 22.781], [10.201, 5.13, 23.264], [4.953, 2.461, 24.366], [6.694, 9.853, 21.056], [1.482, 3.608, 20.62], [5.247, 1.662, 16.368], [1.269, 2.127, 16.281], [8.451, 6.244, 22.974], [6.824, 2.23, 20.964], [3.194, 2.427, 20.796], [1.454, 3.715, 22.784], [9.862, 8.401, 12.806], [4.819, 9.982, 19.142], [3.389, 6.103, 19.477], [1.366, 9.055, 20.556], [3.304, 1.073, 19.191], [3.203, 1.314, 24.791], [3.201, 3.754, 24.742], [10.103, 10.024, 16.904], [8.5, 3.388, 20.612], [10.196, 1.315, 24.791], [3.203, 6.565, 24.792], [8.024, 7.231, 20.027], [10.169, 10.143, 21.172], [7.598, 6.642, 15.369], [4.947, 4.796, 19.116], [6.701, 9.005, 24.739], [8.452, 0.997, 22.965], [4.951, 6.243, 22.972], [3.189, 10.18, 21.152], [10.199, -0.121, 23.265], [5.062, 3.439, 20.686], [6.7, 6.562, 24.791], [10.201, 6.565, 24.79], [4.957, 8.968, 22.779], [4.948, 3.716, 22.783], [3.201, -0.121, 23.264], [4.306, 3.025, 15.124], [10.074, 4.883, 21.116], [1.45, 0.992, 22.981], [4.707, 8.863, 20.757], [4.953, 7.713, 24.364], [8.247, 2.116, 18.863], [3.202, 9.006, 24.733], [8.451, 2.463, 24.36], [6.748, 0.8, 19.347], [8.479, 9.985, 19.19], [8.451, 3.721, 22.778], [6.706, 1.312, 24.788], [8.45, 7.713, 24.365], [10.2, 3.756, 24.735], [6.704, -0.124, 23.263], [3.323, 4.92, 21.151], [1.988, 2.774, 18.676], [6.684, 5.942, 19.105], [10.121, 6.285, 19.555], [8.532, 4.937, 15.909], [1.451, 2.464, 24.368], [2.966, 7.726, 20.582], [3.202, 5.126, 23.268], [10.196, 9.006, 24.736], [6.602, 6.796, 17.302], [1.468, 5.35, 19.425], [8.364, 3.477, 17.025], [10.301, 1.173, 18.397], [5.156, 2.068, 19.149], [4.522, 4.643, 14.274], [6.503, 3.167, 16.92], [7.406, 8.88, 12.061], [8.938, 1.941, 16.062], [0.821, 7.997, 18.798], [3.865, 5.591, 10.214], [0.26, 1.804, 14.363], [8.304, 4.685, 18.987], [1.557, 0.039, 19.205], [1.031, 0.101, 13.19], [10.342, 2.448, 20.482], [10.433, 8.14, 16.959], [8.608, 8.925, 20.73], [10.257, 7.701, 20.984], [6.689, 4.853, 21.084], [5.849, 0.512, 14.797], [5.118, 8.54, 17.272], [7.983, 6.689, 13.45], [9.437, 6.721, 17.752], [8.104, 10.247, 15.541], [3.453, 6.79, 17.49]]}, "run_times": ["melt and quench of 2 cells with the learned potential PET-MAD, 64 runs (168 atoms): 2,176 to 6,065 s each on 4 vCPUs (AMD EPYC, Intel Xeon).", "r²SCAN relaxation in VASP, 128 runs (168 atoms): 936 to 8,833 s each on 16 vCPUs (AMD EPYC, Intel Xeon).", "HSE06 single point in VASP, 4 runs (168 atoms): 1,689 to 2,091 s each on 16 vCPUs (AMD EPYC)."]}